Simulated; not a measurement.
{"formula": "SrMn3(CO3)4", "space_group": "R32", "property": "Bader charges", "method": {"name": "r²SCAN+U (U = 1.7 eV on Mn), with Bader's analysis of the density", "program": "our DFT code", "known_error": "In our tests on over 100 crystals, our DFT code's and VASP's mean charges of an element differed by 0.01 e in the median, and by about 0.3 e at most, in perchlorates, where our DFT code's match a calculation with all the electrons."}, "notes": ["A Bader charge is not an oxidation state: in a salt it's usually smaller, and in an alloy it also counts how the atoms share the space.", "Our own script averages the atoms' charges, and gives any maximum of the density on a bond between two like atoms of a non-metal or metalloid to those atoms.", "The remaining notes are on the crystal's structure and ground state.", "In our tests on oxides of divalent Mn or Ni, the gap in r²SCAN with a U was mostly too narrow, by up to 1.8 eV.", "r²SCAN+U can choose the wrong magnetic order, or give one to a crystal that really has none."], "structure": {"cell": {"a": 9.816, "c": 8.2}, "sites": [["Sr", "3a", 0, 0, 0], ["Mn", "9d", 0.5389, 0, 0], ["C", "3b", 0, 0, 0.5], ["C", "9e", 0.4577, 0, 0.5], ["O", "9e", 0.5896, 0, 0.5], ["O", "9e", 0.8688, 0, 0.5], ["O", "18f", 0.0043, 0.207, 0.1828]], "relaxed_in": "r²SCAN+U (U = 1.7 eV on Mn)", "starting_structure": "a calculated one from the Alexandria database"}, "values": {"mean_charges_e": {"Sr": 1.69, "Mn": 1.63, "C": 2.37, "O": -1.34}, "mean_basin_volumes_Å3": {"Sr": 16.6, "Mn": 10.2, "C": 3.1, "O": 14.0}}, "ground_state": {"method": "r²SCAN+U", "program": "our DFT code", "energy_above_hull_meV_per_atom": 20, "magnetic_order": "antiferromagnetic"}, "run_times": {"this_property": ["Our DFT code, r²SCAN+U single point with Bader charges (40 atoms, 88 k-points, spin-polarised): 93 s on 16 vCPUs (AMD EPYC)."]}}